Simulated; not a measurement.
{"formula": "Ca3SnO", "space_group": "Pm-3m", "property": "point defect", "of": {"defect": "Sn vacancy"}, "method": {"name": "HSE06 supercell at one k-point, with the atoms held where r²SCAN left them after a search in PBEsol, and corrected for its size", "program": "VASP 6.6.1, with our DFT code for the band gap and the permittivities, and pydefect 0.10.1 for the correction", "known_error": "Seven anion vacancies' levels were 0.5 eV from measured ones on average."}, "notes": ["A shallow level's depth isn't the hybrid's own, since the model takes its mass and permittivity from the study in r²SCAN.", "The values leave out spin–orbit coupling.", "The remaining notes are on the crystal's structure and ground state.", "With spin–orbit coupling a gap in r²SCAN is usually too narrow, so it needn't be nearer the real one than the gap without."], "caution": "Some of these results are doubtful; see the notes after them.", "values": {"host_band_gap_eV": 0.37, "stable_charges": [2, 1, 0], "further_charges_may_be_stable": true, "transition_levels": [{"charges": "+2/+1", "above_valence_band_eV": 0.36, "below_conduction_band_eV": 0.01, "kind": "shallow donor"}, {"charges": "+1/0", "above_valence_band_eV": 0.37, "below_conduction_band_eV": 0.0, "kind": "shallow donor"}]}, "structure": {"cell": {"a": 4.817}, "sites": [["Ca", "3c", 0, 0.5, 0.5], ["Sn", "1a", 0, 0, 0], ["O", "1b", 0.5, 0.5, 0.5]], "relaxed_in": "r²SCAN", "starting_structure": "a measured one from the Crystallography Open Database"}, "ground_state": {"method": "r²SCAN", "program": "our DFT code", "energy_above_hull_meV_per_atom": 0, "magnetic_order": "none"}, "notes_on_the_results": {"notes": ["Charges from +4 to 0 were calculated, in a supercell of 50 atoms whose images lie 10.8 Å apart. There, at one mean-value k-point, away from Γ, VASP relaxed ten defect structures with PBEsol, and then, with r²SCAN, the best at each charge that the defect held. A relaxation stops, often at its first step in the second functional, once it is predicted to gain under 4 meV more in the first or 8 meV in the second, and that gain is counted. One that runs out of steps may have up to 50 meV left. The size correction (after Kumagai and Oba) uses a static permittivity of 26, from our DFT code's perturbation theory with r²SCAN. That functional gives this crystal a direct gap of only 0.14 eV, so the permittivity is a rough one, from a coarse k-mesh that avoids the points of high symmetry.", "VASP then ran HSE06 on three of the defect's structures and on the perfect cell, with the atoms held. Those are the states that were stable in r²SCAN or might become so, and the hybrid hasn't tested any other charge. The valence-band top is the perfect cell's highest level, moved by r²SCAN's step from its k-point to the true top, and the gap of 0.4 eV is HSE06's by our DFT code.", "As the Fermi level rises through the gap, the defect's charge goes from +2 to +1, then 0. (+2/+1) is shallow: no deeper state of its electron was found, and a hydrogen-like model with a calculated band mass of 0.14 free-electron masses binds it by roughly 0.011 eV. (+1/0) is shallow: no deeper state of its electron was found, and a hydrogen-like model with a calculated band mass of 0.14 free-electron masses binds it by under 0.01 eV. No negative state was found to be stable in the gap.", "Counting from the valence-band top, the study from r²SCAN's energies, in the same gap, has (+2/+1) shallow, about 0.011 eV from the conduction-band bottom by a hydrogen-like model; (+1/0) shallow, under 0.01 eV from the conduction-band bottom by a hydrogen-like model.", "At a charge of +2, its 12 nearest Ca (at first 3.41 Å away) move about 0.1 Å outwards.", "No run was made at a negative charge, since the search stops where PBEsol shows no level of the defect's own for more electrons, so such a state isn't ruled out.", "With so narrow a gap in r²SCAN the bands are far from parabolic, so the band mass is rough, and so is a shallow level's depth.", "The remaining notes are on the crystal's structure and ground state.", "In r²SCAN, a gap as narrow as this crystal's is often half the real one, or less."]}, "run_times": {"this_property": ["Our DFT code, HSE06 single point (5 atoms, 128 k-points): 9 s on 16 vCPUs (AMD EPYC).", "Our DFT code, HSE06 single point with band energies, 4 runs (5 atoms, 128 k-points, bands at 2 k-points): 16 to 19 s each on 16 vCPUs (AMD EPYC), summing to 69 s.", "Our DFT code, r²SCAN single point with band energies (5 atoms, 256 k-points, bands at 4 k-points): 5 s on 4 vCPUs (AMD EPYC).", "Our DFT code, r²SCAN DFPT permittivity and Born charges with their ground state (5 atoms, 5×5×5 k-mesh): 31 s on 4 vCPUs (AMD EPYC).", "Our DFT code, r²SCAN DFPT Γ-point phonons with their ground state (5 atoms, 5×5×5 k-mesh): 1.7 min on 4 vCPUs (AMD EPYC).", "pydefect, finite-size charge corrections, 13 runs: 2 to 3 s each on 4 vCPUs (AMD EPYC), summing to 32 s.", "Its runs, timed or not, include those on the perfect crystal, and the semilocal search for the defect's structures."]}}